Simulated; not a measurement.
{"formula": "LaAuSb2", "space_group": "P4/nmm", "property": "Seebeck coefficient against doping and temperature", "of": {"carriers": "holes"}, "method": {"name": "Boltzmann equation at a constant relaxation time, on r²SCAN's bands with spin–orbit coupling and without rVV10", "program": "Our DFT code and BoltzTraP2 26.3.1", "known_error": "In our tests on six undoped semimetals at 300 K, it had the wrong sign in four, and missed the measured coefficients by 9 to 177 μV/K. In later tests with our DFT code on ScAs and WSi₂, whose bands overlap by over 1 eV, it had the right signs, and missed their small coefficients by up to 7 μV/K. Our only test on a doped crystal whose bands overlap by over 0.1 eV in r²SCAN was Cu₃SbSe₄, which is really a semiconductor, and there it missed measured coefficients by up to 340 μV/K. Our checks add no k-points between the lines that a note describes, so a value can occasionally be off by several times what they show, above all where many bands cross near an edge, as in a supercell."}, "notes": ["Each mass is that of one parabolic band with as many holes and the same conductivity or Seebeck coefficient. Those are of the holes alone, and count the undoped crystal's own among them.", "The values without an axis are for grains of all orientations side by side.", "While one sign of carrier conducts, the coefficient depends on how the relaxation time changes with energy, and not on its length. The second set of values has scattering in proportion to the density of states, which in doped crystals missed measurements by more, nearly always falling short, and sometimes had the wrong sign. Among undoped semimetals it had the measured sign in CoSi, NbP, NbAs, TaAs and ScAs, but on r²SCAN's bands not in Fe₂VAl.", "Doping only moves the Fermi level in the static crystal's bands, which is crude at 10²¹ per cm³. Phonon drag and polarons are left out, and whether the crystal can be so doped or so heated isn't calculated.", "The remaining notes are on the crystal's structure and ground state.", "Only estimates put some other structures of this formula higher, so one may still be lower. They rest partly on a stored DFT result in VASP's r²SCAN+rVV10, shifted by a fit to the scale of our DFT code's r²SCAN+rVV10, and partly on a structure that a learned potential relaxed, and DFT didn't."], "caution": "Some of these results are doubtful; see the notes after them.", "structure": {"origin_choice": 2, "cell": {"a": 4.436, "c": 10.594}, "sites": [["La", "2c", 0.25, 0.25, 0.2545], ["Au", "2a", 0.75, 0.25, 0], ["Sb", "2b", 0.75, 0.25, 0.5], ["Sb", "2c", 0.25, 0.25, 0.8319]], "relaxed_in": "r²SCAN+rVV10", "starting_structure": "a measured one from the Crystallography Open Database"}, "values": {"net_doping_per_cm3": [1e+18, 1e+19, 1e+20, 1e+21], "seebeck_coefficient_microvolt_per_K": {"300 K": [-12, -12, -14, -25], "600 K": [-20, -21, -22, -32], "900 K": [-24, -24, -25, -33]}, "seebeck_coefficient_with_scattering_by_density_of_states_microvolt_per_K": {"300 K": [-34, -34, -38, -48], "600 K": [-49, -49, -52, -68], "900 K": [-58, -58, -60, -76]}, "seebeck_coefficient_by_axis_microvolt_per_K": {"a": {"300 K": [-13, -14, -15, -29], "600 K": [-23, -23, -25, -37], "900 K": [-28, -28, -29, -39]}, "c": {"300 K": [23, 23, 26, 34], "600 K": [49, 49, 50, 52], "900 K": [68, 68, 69, 68]}}, "conductivity_over_relaxation_time_1e18_per_ohm_m_s": {"300 K": [370, 370, 360, 290], "600 K": [360, 360, 350, 300], "900 K": [350, 350, 350, 310]}, "conductivity_over_relaxation_time_by_axis_1e18_per_ohm_m_s": {"a": {"300 K": [540, 540, 530, 410], "600 K": [520, 520, 510, 420], "900 K": [510, 510, 500, 440]}, "c": {"300 K": [36, 37, 38, 54], "600 K": [38, 39, 40, 53], "900 K": [40, 40, 41, 54]}}, "undoped_seebeck_coefficient_microvolt_per_K": {"300 K": -12, "600 K": -20, "900 K": -24}, "undoped_seebeck_coefficient_with_scattering_by_density_of_states_microvolt_per_K": {"300 K": -34, "600 K": -49, "900 K": -58}, "undoped_seebeck_coefficient_by_axis_microvolt_per_K": {"a": {"300 K": -13, "600 K": -23, "900 K": -28}, "c": {"300 K": 23, "600 K": 49, "900 K": 68}}, "undoped_conductivity_over_relaxation_time_1e18_per_ohm_m_s": {"300 K": 370, "600 K": 360, "900 K": 350}, "undoped_conductivity_over_relaxation_time_by_axis_1e18_per_ohm_m_s": {"a": {"300 K": 540, "600 K": 520, "900 K": 510}, "c": {"300 K": 36, "600 K": 38, "900 K": 40}}, "undoped_carriers_of_each_sign_per_cm3": {"300 K": 1.1e+21, "600 K": 1.2e+21, "900 K": 1.2e+21}, "fermi_level_below_the_valence_band_top_eV": {"300 K": [0.48, 0.49, 0.49, 0.57], "600 K": [0.47, 0.48, 0.48, 0.56], "900 K": [0.46, 0.46, 0.47, 0.55]}, "conductivity_mass_in_electron_masses": {"300 K": [0.63, 0.63, 0.64, 0.71], "600 K": [0.64, 0.64, 0.65, 0.7], "900 K": [0.65, 0.65, 0.66, 0.7]}, "seebeck_mass_in_electron_masses": {"300 K": [0.6, 0.61, 0.65, 1.5], "600 K": [0.92, 0.92, 0.96, 1.4], "900 K": [1.1, 1.1, 1.1, 1.4]}, "overlap_of_these_bands_eV": 0.96}, "ground_state": {"method": "r²SCAN+rVV10", "program": "our DFT code", "energy_above_hull_meV_per_atom": 30, "magnetic_order": "none"}, "notes_on_the_results": {"notes": ["The undoped crystal's own electrons and holes change the coefficient by 10 μV/K or more up to 10²¹ per cm³ at 300 K, up to 10²¹ at 600 K and up to 10²¹ at 900 K, and the second set's often at heavier doping and lower temperature too. Those values, of which some even have their sign reversed, hang on the overlap, and on giving electrons and holes the same relaxation time. r²SCAN can close a real gap. HSE06 gives these bands no gap.", "The bands have an overlap of 0.96 eV, against an overlap of 1.03 eV without spin–orbit coupling. A narrow gap or an overlap can change much with the method, and these results with it. r²SCAN puts empty f bands too low and filled ones too high, so these results would be unreliable if the narrow f bands of La lay near a band edge, which this calculation doesn't tell.", "Within 0.3 eV of their top, the valence bands have maxima at Z (one valley), at Γ (one valley, 0.05 eV lower) and at a point near k = (0.07, 0, 0) (4 valleys, 0.25 eV lower). Here k is in the reciprocal axes of the conventional cell. Valleys with a barrier of under 15 meV between them count as one. Where two bands cross, the interpolation can make the crossing look like a valley.", "The sums count the calculated bands' states within 1.2 eV of the band edges, with BoltzTraP2's limit on the Fermi function's argument (fd._FD_XMAX) set to 60. For the second set, our script finds the mean squared velocity at each energy in bins of 0.005 meV, on up to eight randomly shifted k-meshes.", "BoltzTraP2 interpolated the bands from 1,567 k-points that symmetry leaves distinct, and misses further points in and around the overlap by about 4 meV. The crystal's lattice planes lie up to 10.6 Å apart, so each k-point near a band edge was put on a line of 16 across the zone, at right angles to those planes. As a check, the sums were repeated with lines of half as many, and with a Fourier series that is smoother from one line to the next, and on a coarser mesh of the interpolated bands, each time with other random shifts. That changes the given tables of Seebeck coefficients and conductivities by 2% or less, with a coefficient's size taken as at least 86 μV/K and at most 500.", "If the real crystal has a gap, even HSE06 may leave it too narrow or closed, since the structure was relaxed without one, which can move the bonds that set it.", "The undoped values hang on the overlap, and the coefficient above all on the assumption that electrons and holes have the same relaxation time.", "No doping that was calculated gives the coefficient the carriers' own sign, so they have no power factor."]}, "run_times": {"this_property": ["Our DFT code, r²SCAN single point, 2 runs (8 atoms): 9 s (75 k-points) and 17 s (432 k-points) on 4 vCPUs (AMD EPYC).", "Our DFT code, r²SCAN single point with band energies (8 atoms, 256 k-points, bands at 121 k-points): 7 s on 16 vCPUs (AMD EPYC).", "Our DFT code, r²SCAN+SOC single point with band energies, 8 runs (8 atoms, 256 k-points): from 26 s (bands at 30 k-points) to 2.5 min (bands at 225 k-points) on 16 vCPUs, summing to 12 min.", "BoltzTraP2, band interpolation and Boltzmann transport, 4 runs (8 atoms, 10 bands): from 37 s to 63 s (both of those: 1,567 irreducible k-points) on 4 vCPUs, summing to 3.5 min.", "BoltzTraP2, band interpolation and search for valleys (8 atoms, 10 bands, 671 irreducible k-points): 13 s on 4 vCPUs (AMD EPYC).", "Together these used 3.5 vCPU-hours."]}}